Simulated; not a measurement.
{"conductor": "Mo (bcc)", "boundary": "Σ13 (431)[-111] symmetric tilt boundary", "disorientation_deg": 27.8, "guest": "N", "series": ["The resistance that guests add to the Σ13 (431)[-111] symmetric tilt boundary of Mo (bcc)", "The resistance that N adds to conductors' grain boundaries"], "method": "Landauer transmission at zero bias between two semi-infinite perfect crystals, from plane-wave PAW DFT in our DFT code, in r²SCAN, PBEsol and LAK (the meta-GGA of Lebeda, Aschebrock and Kümmel), all on one structure. The junction's potential comes from a slab of 79 atoms, with about 15 Å or more of each crystal, k-points that span 38 Å or more, a Gaussian smearing of 0.1 eV and no search for lower electronic states. Each crystal's potential comes from a bulk run of its own. The plane waves fade out smoothly around 510 eV in r²SCAN, 480 eV in PBEsol and 570 eV in LAK. The conductance per area, G, is averaged over the electrons' energies at 300 K, with the atoms at rest, and is summed over 1,008 inequivalent k-points in r²SCAN, which the program refined. With G₁ and G₂ the perfect crystals' ballistic conductances, the specific resistance is 1/G − (1/G₁ + 1/G₂)/2, a formula that takes the arriving electrons' directions to be randomised. 1 fΩ m² is 10⁻¹⁵ Ω m². Those sizes and methods are of the cell with 3.95 guests per nm². The clean boundary has the same cutoffs, in its own repeat.", "structure_found_by": "The clean boundary is flat, ordered and at 0 K. 2,399 trials on interatomic potentials, ranked by the learned potential PET-MAD, proposed its forms. r²SCAN relaxed the best in a periodic bicrystal, whose boundaries are about 13 Å apart, and this is the lowest that ended soundly, or the simplest that ties with it. It was then set between two perfect crystals at r²SCAN's lattice, which were held at the offset of that bicrystal's grains, and r²SCAN relaxed the 19 Å between them again, in a slab with about 7 Å or more of each. At 0.99 guests per nm², a learned potential proposed the guest's sites, r²SCAN relaxed 7 of them, and the lowest sound one was taken. Each denser cell starts from that site in a smaller repeat, with no new search, so it needn't be the lowest form at its coverage, and whether it would form wasn't calculated. Every cell was relaxed as a bicrystal with guests at one of its two boundaries, whose grains could part and slide, and then between perfect crystals as the clean one was. The guests are an ordered array, and not a random one. The dilute guest had no moment over 0.1 μB, so no cell has spin.", "tests": "On 15 ordered grain boundaries in 11 conductors, 25 Å of each crystal in the slab changed the resistance by at most 0.5%. Relaxing a region about 10 Å thicker around each of those boundaries changed its resistance by at most 2%. As a second code, SIESTA with TBtrans repeated 200 of our smaller ordered boundaries in PBEsol, on the same structures and by the same formula. Of those, 95 had a guest, and 183 were drawn at random. It gave no result on 2 more. Our DFT code's whole resistance differed from SIESTA's by a median 1.3%, and by at most 20%. In seven null tests, in which the guest was the host's own atom in a shaken supercell, the resistance came within 1.5% of the clean boundary's, and our margin for a real change is twice that. Without the refined run, what the guests add in the main method moved by a median 0.2% of the clean boundary's resistance, and by at most 3%, in 51 cells of 19 cases. A null test at copper's coherent twin was then 3.6% off, so without that run the margin is 7% at a boundary that reflects under a tenth.", "lab_check": "We found no usable measurement of what a known amount of an impurity adds to a boundary's resistance. On elemental metals' clean boundaries this method missed its lab check, as in earlier studies, since real polycrystals resisted up to several times as much.", "the_dilute_site": {"about": "In r²SCAN, PBEsol and RPBE, on r²SCAN's structures, scaled to each method's lattice, at a fixed length and at 0 K. A negative energy favours the boundary over the guest's lowest site in the bulk. In 20 tests, twice the area moved such an energy by about 0.04 eV on average (3 to 6% of the mean size), and by 0.2 eV at most. The lab check above isn't of these energies.", "sort": "an added atom", "distance_from_the_boundary's_plane_A": 0.79, "segregation_energy_eV": {"r²SCAN": -1.66, "PBEsol": -1.65, "RPBE": -1.5}}, "by_coverage": [{"guests_per_nm2": 0.99, "guests'_spacing_along_their_rows_and_between_those_A": [10.3, 9.8], "doubts": ["Some of these results are doubtful; see the notes after them."], "results": {"r²SCAN": {"specific_resistance_fOhm_m2": 0.824, "conductance_per_fOhm_m2": 0.5997, "perfect_crystal's_ballistic_conductance_per_fOhm_m2": 1.19, "percent_of_channels_reflected": 49.4, "program's_estimate_of_the_k_sum's_error_in_the_conductance_percent": 0.9}, "PBEsol": {"specific_resistance_fOhm_m2": 0.788, "conductance_per_fOhm_m2": 0.624, "perfect_crystal's_ballistic_conductance_per_fOhm_m2": 1.23, "percent_of_channels_reflected": 49.2, "program's_estimate_of_the_k_sum's_error_in_the_conductance_percent": 0.8}, "LAK": {"specific_resistance_fOhm_m2": 0.871, "conductance_per_fOhm_m2": 0.572, "perfect_crystal's_ballistic_conductance_per_fOhm_m2": 1.14, "percent_of_channels_reflected": 49.8, "program's_estimate_of_the_k_sum's_error_in_the_conductance_percent": 0.8}}, "clean_boundary's_specific_resistance_fOhm_m2": {"r²SCAN": 0.811, "PBEsol": 0.771, "LAK": 0.863}, "added_resistance_fOhm_m2": {"r²SCAN": 0.013, "PBEsol": 0.017, "LAK": 0.008}, "added_as_percent_of_the_clean": {"r²SCAN": 2, "PBEsol": 2, "LAK": 1}, "agreement": "The change is within our margin of 3% in every method.", "in_r²SCAN": {"guest's_neighbours_within_1.25_times_its_shortest_bonds_A": {"Mo": [2.09, 2.11, 2.11, 2.18, 2.21, 2.27]}, "widening_over_the_clean_boundary_A": 0.02, "grains'_slide_from_the_start_A": 0.04, "largest_change_in_a_distance_under_3.5_A_from_the_start_A": 0.02, "guest's_Bader_charge_e": -1.51}, "notes_on_the_results": {"doubts": ["In r²SCAN and PBEsol and LAK this cell or the clean one lacks the second, refined self-consistent run, so their difference is less sure.", "In the transmission's longer slab r²SCAN leaves a force of 0.11 eV/Å on a relaxed atom."]}}, {"guests_per_nm2": 3.95, "guests'_spacing_along_their_rows_and_between_those_A": [2.7, 9.3], "doubts": ["Some of these results are doubtful; see the notes after them."], "results": {"r²SCAN": {"specific_resistance_fOhm_m2": 0.949, "conductance_per_fOhm_m2": 0.557, "perfect_crystal's_ballistic_conductance_per_fOhm_m2": 1.18, "percent_of_channels_reflected": 52.8, "program's_estimate_of_the_k_sum's_error_in_the_conductance_percent": 0.7}, "PBEsol": {"specific_resistance_fOhm_m2": 0.902, "conductance_per_fOhm_m2": 0.5818, "perfect_crystal's_ballistic_conductance_per_fOhm_m2": 1.22, "percent_of_channels_reflected": 52.5, "program's_estimate_of_the_k_sum's_error_in_the_conductance_percent": 0.7}, "LAK": {"specific_resistance_fOhm_m2": 1.01, "conductance_per_fOhm_m2": 0.5297, "perfect_crystal's_ballistic_conductance_per_fOhm_m2": 1.14, "percent_of_channels_reflected": 53.4, "program's_estimate_of_the_k_sum's_error_in_the_conductance_percent": 0.8}}, "clean_boundary's_specific_resistance_fOhm_m2": {"r²SCAN": 0.811, "PBEsol": 0.771, "LAK": 0.863}, "added_resistance_fOhm_m2": {"r²SCAN": 0.138, "PBEsol": 0.131, "LAK": 0.145}, "added_as_percent_of_the_clean": {"r²SCAN": 17, "PBEsol": 17, "LAK": 17}, "agreement": "All 3 methods with a value have it raise the resistance, by 17%.", "in_r²SCAN": {"guest's_neighbours_within_1.25_times_its_shortest_bonds_A": {"Mo": [2.1, 2.13, 2.15, 2.17, 2.2, 2.2]}, "widening_over_the_clean_boundary_A": 0.11, "grains'_slide_from_the_start_A": 0.33, "largest_change_in_a_distance_under_3.5_A_from_the_start_A": 0.15, "guest's_Bader_charge_e": -1.48}, "notes_on_the_results": {"doubts": ["In r²SCAN and PBEsol and LAK this cell or the clean one lacks the second, refined self-consistent run, so their difference is less sure.", "In the transmission's longer slab r²SCAN leaves a force of 0.12 eV/Å on a relaxed atom."]}}], "the_boundary": {"about": "In r²SCAN, for the clean boundary in the periodic bicrystal. A bond joins atoms within 3.8 Å. An atom is disturbed if its neighbours lie, as a root mean square, over a tenth of the shortest bond from their places in either grain.", "lattice_constants_A": [3.151, 3.151, 3.151], "energy_J_m2": 1.931, "excess_volume_A3_per_A2": 0.25, "repeat's_area_A2": 25.3, "the_boundary's_plane_is": "a glide plane", "disturbed_atoms_per_nm2": 31.6, "net_bonds_missing_per_nm2": 7.9, "shortest_distances_A": {"bicrystal": {"Mo–Mo": 2.49}, "bulk": {"Mo–Mo": 2.73}}}, "structure_at_3.95_guests_per_nm2": {"guest's_place_among_the_atoms_between_counted_from_0": 14, "repeat_in_the_plane_A": [[2.7287, 0.0, 0.0], [0.9096, 9.2756, 0.0]], "lower_crystal": {"fills_the_heights_below_A": 3.213, "vectors_A": [[2.7287, 0.0, 0.0], [0.9096, 9.2756, 0.0], [-0.9096, 2.4973, 0.6179]], "atoms_A": [["Mo", 2.497, 5.712, 5.994]]}, "atoms_between_A": [["Mo", 1.589, 5.0, 3.522], ["Mo", 3.396, 7.495, 4.146], ["Mo", 1.578, 0.706, 4.762], ["Mo", 0.677, 3.203, 5.359], ["Mo", 2.486, 5.716, 5.987], ["Mo", 1.564, 8.213, 6.635], ["Mo", 2.489, 1.415, 7.237], ["Mo", 1.591, 3.918, 7.801], ["Mo", 0.667, 6.451, 8.461], ["Mo", 2.447, 8.932, 9.17], ["Mo", 0.657, 2.13, 9.676], ["Mo", 2.608, 4.649, 10.23], ["Mo", 1.384, 7.091, 11.008], ["Mo", 2.381, 0.462, 11.678], ["N", 1.327, 5.101, 11.827], ["Mo", 1.506, 2.988, 12.066], ["Mo", 2.032, 7.869, 13.333], ["Mo", 2.716, 5.287, 13.526], ["Mo", 0.811, 2.689, 14.455], ["Mo", 1.868, 0.292, 15.026], ["Mo", 0.961, 7.002, 15.641], ["Mo", 1.792, 4.552, 16.157], ["Mo", 2.729, 2.045, 16.889], ["Mo", 1.836, 8.82, 17.477], ["Mo", 2.752, 6.314, 18.079], ["Mo", 0.903, 3.834, 18.681], ["Mo", 1.83, 1.323, 19.332], ["Mo", 0.915, 8.097, 19.939], ["Mo", 1.827, 5.603, 20.554], ["Mo", 2.731, 3.114, 21.165], ["Mo", 0.929, 0.616, 21.794]], "upper_crystal": {"fills_the_heights_above_A": 22.098, "vectors_A": [[-2.7287, 0.0, 0.0], [-0.9096, -9.2756, 0.0], [0.9096, -2.4973, 0.6179]], "atoms_A": [["Mo", 0.922, 3.832, 18.7]]}}, "run_times": ["r²SCAN relaxation between two leads, in our DFT code (52 atoms): 11 s on one H200.", "r²SCAN relaxation of a bicrystal and its third vector, in our DFT code, 2 runs (160 to 161 atoms): 131 to 233 s each on 32 vCPUs (AMD EPYC, Intel Xeon).", "r²SCAN relaxation between two leads, in our DFT code, 2 runs (53 to 209 atoms): 128 to 852 s each on 32 vCPUs (AMD EPYC, Intel Xeon).", "r²SCAN transmission in our DFT code (313 atoms): 609 s on one H100.", "PBEsol transmission in our DFT code (313 atoms): 552 s on one H100.", "LAK transmission in our DFT code (313 atoms): 861 s on one H100.", "r²SCAN transmission in our DFT code, 2 runs (78 to 79 atoms): 813 to 1,705 s each on 32 vCPUs (AMD EPYC, AMD EPYC 9755).", "PBEsol transmission in our DFT code, 2 runs (78 to 79 atoms): 580 to 751 s each on 32 vCPUs (AMD EPYC).", "LAK transmission in our DFT code, 2 runs (78 to 79 atoms): 1,012 to 1,971 s each on 32 vCPUs (AMD EPYC, AMD EPYC 9755).", "r²SCAN relaxation of a bicrystal and its third vector, in our DFT code, 2 runs (40 to 41 atoms): 88 to 449 s each on 16 vCPUs (Intel Xeon)."]}